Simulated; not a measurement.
{"formula": "Ca2BiO2(AsO4)", "space_group": "Cmc2_1", "property": "refractive index and optical absorption", "method": {"name": "r²SCAN by independent particles, moved to HSE06's gap, without excitons, local fields, phonons or spin–orbit coupling", "program": "dft", "known_error": "In our tests on 54 crystals with direct gaps over 1.2 eV, it missed the refractive index measured below the gap by 3% on average, while Abbe numbers were about a quarter too high, and absorption near the edge was often only half the measured."}, "notes": ["If p, d or f levels of Bi form a band edge, spin–orbit coupling mixes them, which can brighten a weak or forbidden transition, though not one that parity forbids, and can shrink the spread between polarisations.", "The onsets share the error of HSE06's gap. In our tests on 56 compounds of Tl, Pb or Bi, HSE06 without spin–orbit coupling missed the measured gap by 0.5 eV on average, and was usually too wide.", "Coordinates of k are in the reciprocal axes of the conventional cell.", "The remaining notes are on the crystal's structure and ground state.", "With spin–orbit coupling a gap in r²SCAN is usually too narrow, so it needn't be nearer the real one than the gap without."], "caution": "Some of these results are doubtful; see the notes after them.", "structure": {"cell": {"a": 8.872, "b": 11.927, "c": 5.553}, "sites": [["Ca", "8b", 0.1973, 0.1061, 0], ["Bi", "4a", 0, 0.4099, 0.0096], ["As", "4a", 0, 0.1821, 0.4561], ["O", "4a", 0, 0.0522, 0.3276], ["O", "4a", 0, 0.1823, 0.7599], ["O", "8b", 0.1523, 0.4977, 0.7498], ["O", "8b", 0.1566, 0.2447, 0.344]], "relaxed_in": "r²SCAN", "starting_structure": "a measured one from the Crystallography Open Database"}, "values": {"refractive_index_at_long_wavelengths": 1.9, "electronic_permittivity": 3.6, "refractive_index_at_589_nm": 1.94, "refractive_index_at_589_nm_by_polarisation": {"along a": 1.93, "along b": 1.89, "along c": 1.98}, "birefringence_at_long_wavelengths": 0.084, "birefringence_at_589_nm": 0.092, "abbe_number": 33, "onset_of_direct_absorption_at_1_per_μm_eV": 4.93, "onset_above_band_gap_eV": 0.4, "onset_of_direct_absorption_at_10_per_μm_eV": 5.63, "direct_absorption_at_589_nm_per_μm": 0, "efficiency_of_an_ideal_solar_cell_0.5_μm_thick_by_direct_absorption_percent": 0.0}, "ground_state": {"method": "r²SCAN", "program": "dft", "energy_above_hull_meV_per_atom": 0, "magnetic_order": "none"}, "notes_on_the_results": {"notes": ["Every transition is moved up by 0.73 eV, which makes the least direct gap 4.58 eV, as in HSE06. The band gap in HSE06 is 4.53 eV, and without phonons nothing is absorbed between the two.", "The transition across r²SCAN's least direct gap, at the zone-boundary point k = (0.5, 0.5, 0), is weak: its Kane energy 2|p|²/m is 0.02 eV, as a mean over polarisations (0.00 along a, 0.00 along b and 0.07 along c). The first transition at that point whose mean Kane energy is 1 eV or more lies 0.38 eV higher.", "Direct absorption that is under 1 per μm, but can still matter in a thick piece, begins at the least direct gap of 4.58 eV.", "Some polarisation reaches 1 per μm at 4.58 eV, and at 5.44 eV all of them do, a spread of 0.87 eV. By axis, it is first reached at 5.44 eV along a, 4.58 eV along b and 4.92 eV along c. In between, the strongest absorption falls back to 1.4 per μm, at 4.93 eV.", "Up to 12 eV, the mean ε₂, smoothed, has peaks of 3.9 at 6.5 eV, 4.5 at 7.6 eV and 4.2 at 8.9 eV.", "Spin–orbit coupling, which is left out, narrows the least direct gap by 0.40 eV, and may move the onsets by as much.", "The remaining notes are on the crystal's structure and ground state.", "Without spin–orbit coupling, a wide gap in r²SCAN of an oxide of Bi is typically within about 10% of the measured edge of absorption."]}, "run_times": {"this_property": ["HSE06 single point with band energies (20 atoms, 36 k-points, bands at 2 k-points): 56 s on 16 vCPUs (AMD EPYC).", "r²SCAN single point with independent-particle optics, 2 runs (20 atoms, 75 k-points): 38 s (1 k-point for the optics, 56 empty bands) and 7.9 min (83 empty bands) on 4 vCPUs (AMD EPYC).", "Together these used 49 vCPU-minutes."]}}